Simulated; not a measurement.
{"step": "Si2Cl6* → SiCl2SiCl3* + Cl*", "covered_by": "CH3*, 10 in the cell, or 6.5 a nm²", "face": "NbSi₂(10-12)", "about": "Part of a network of reactions for the thermal atomic layer deposition of NbSi2 on itself. The slab was cut from the crystal at rev-vdW-DF2's lattice (a = 4.810, c = 6.607 Å), and is 7.6 Å thick, with its lowest 52% of atoms held and Si outermost. In rev-vdW-DF2 it had the lowest surface energy, by only 1 to 3%, of 24 endings of 6 low-index faces that aren't polar, each in its smallest cell, at chemical potentials midway between those of the film's equilibria with its two neighbouring solids. In rev-vdW-DF2's tests of this slab with Cl, CO and an adatom, a finer k-mesh than the energies' moved an energy of adsorption by up to 0.006 eV (0.5%), a wider cell (where the site was the same) by 0.01 eV (1.0%), and more held layers by 0.03 eV (2.5%), where the percentages are of those energies' mean size.", "method": "Plane-wave PAW DFT in our DFT code. rev-vdW-DF2 made the structures and vibrations, from starts that learned potentials proposed, and r²SCAN+rVV10, optB88-vdW and RPBE are single points on those structures. optB88-vdW is close kin to rev-vdW-DF2, so their agreement shows little. RPBE has no dispersion, so it binds large fragments too weakly, to the slab and to each other. A star marks what is adsorbed. Energies are electronic, with no zero-point energy unless they say so. PET-MAD ran with D3 dispersion. The slab is Nb27Si60, with its lowest 45 atoms held, in a cell of 1.53 nm² by 27.5 Å, with a dipole correction. Its k-mesh is 2×2 shifted for structures and 3×3 shifted for energies, which are extrapolated from a Gaussian smearing of 0.2 eV. Each energy had a search for lower electronic states. rev-vdW-DF2's also tested for a magnet, and the other methods have spin only where it found one. In a bond or a structure the slab's atoms are marked (s) and the layer's (l), and z is from the slab's highest atom under the layer alone. Atoms count as bonded within 1.22 times the sum of their covalent radii plus 0.1 Å, and hollows of different stacking aren't told apart. Wavenumbers are with the slab held still, so by the reduced mass the stretch of a bond to one of its atoms is too low, by up to about half where that atom is much the lighter. The layer is held still too, so the stretch of a heavy atom's bond to one of its light atoms can be several times too low. The layer's copies are spectators, and whatever the equation names is added to them. Every structure has that same count, which stay whole on the slab but are arranged anew, and its energy is taken against the layer alone, as its own search arranged it, which needn't be the lowest way. What is added can squeeze the spectators into the rest of a small cell, which can cost more than on a wide face at this coverage. Only a metal atom that is added, bare or in a complex, may bond to spectators, and not if one of its ligands is their like. Any other bond to one counts as another species, and so as another step. Whether such a layer would form, or last at a process's temperature, isn't tested here. Each reactant and product is at its lowest found, in a cell of its own with the whole layer. But Si2Cl6* was sought by landing the free molecule, so a lower form may lie behind a barrier. A path may pass through such a form, and the values still count from the given one.", "the_layer_alone_in_rev-vdW-DF2": {"copies_by_their_bonds": {"C to 1 Nb and 1 Si; H to 1 Nb": 6, "C to 1 Si": 4}, "it_rebuilds_the_face": "It moves atoms of the slab by up to about 1.2 Å."}, "search": "The learned potential PET-MAD began 18 scans and 40 guesses with the bonds half made, tried tops in 64 further arrangements of the spectators, and refined the lowest. DFT tried 1 of its lowest paths, and a lower one may exist. Moves between sites, of the spectators too, are taken to be faster than the step.", "known_errors": ["Against 15 barriers of small molecules on Ru, Rh, Ir and NiAl, derived from measurements (three are those of functionals that match molecular beams, one of them RPBE), the mean absolute error was 0.41 eV (46% of the mean size) in rev-vdW-DF2, 0.50 (55%) in r²SCAN+rVV10, 0.35 (39%) in optB88-vdW and 0.16 (18%) in RPBE. On average rev-vdW-DF2 put the 7 from the gas 0.56 eV (77%) too low, the 5 splittings on the surface 0.29 eV (31%) too low and the 3 recombinations 0.28 eV (22%) too high. In rev-vdW-DF2, 29 differences between them of over 0.2 eV (0.87 on average) were 58% off, and 86% had the right sign. So rev-vdW-DF2 missed our pass mark (0.2 eV and 25%, with differences under 50% off and 85% right in sign). RPBE met it. Trends between faces are barely tested. No measured case had a halogen, a precursor or a large ligand, or was on Mo or a silicide.", "That check is of clean faces. Among spectators only two values were checked, water's binding among O on Ru and CO's barrier to burning among O on Rh (with 0.44 of a layer, against the measured 0.5), and the mean absolute error was 0.18 eV (20% of the mean size) in rev-vdW-DF2, 0.33 (37%) in r²SCAN+rVV10, 0.18 (21%) in optB88-vdW and 0.27 (30%) in RPBE. These are too few for a pass.", "A lower arrangement may exist. A fragment that is no step's reactant has seldom had such a start.", "Of 161 random states and tops on covered faces, a search twice as long from another seed found one lower by over 0.1 eV for 29 (18%), by 1.12 eV at most, and only a higher one for 25. It found one for 1 of the 2 that had none.", "In 14 random cases with no spin in the narrower cells, VASP's r²SCAN+rVV10 gave the saddles' heights over their two ends within 0.008 eV of this program's on average (1.0% of their mean size), and 0.04 eV at worst."], "outcome": "On the lowest proposed path DFT found no saddle, and its products relaxed straight back to the reactants. The path may rise further, so the barrier is a lower bound for it. The top is no stationary point: DFT relaxed it with its reacting coordinates held where PET-MAD's path was highest, and with springs on any other bond within the adsorbate that was about to part.", "top_above_the_reactants_eV": {"covered": {"rev-vdW-DF2": 1.66, "r²SCAN+rVV10": 1.94, "optB88-vdW": 1.61, "RPBE": 3.04, "range": "1.43 eV, 69% of their mean size (0.33 eV without RPBE)"}, "clean": {"rev-vdW-DF2": 0.29, "r²SCAN+rVV10": 0.4, "optB88-vdW": 0.33, "RPBE": 0.71}}, "top_above_the_free_molecule_eV": {"covered": {"rev-vdW-DF2": 1.17, "r²SCAN+rVV10": 1.41, "optB88-vdW": 0.91, "RPBE": 3.4, "range": "2.49 eV, 145% of their mean size (0.50 eV without RPBE)", "signs": "agree"}, "clean": {"rev-vdW-DF2": -0.23, "r²SCAN+rVV10": -0.14, "optB88-vdW": -0.34, "RPBE": 1.14}}, "rates": {"about": "By transition-state theory, at kT/h over the highest in free energy of the top and the two sides, with no tunnelling, diffusion or count of equivalent paths. Where two fragments meet, a constant is per site, and is to be multiplied by both coverages. The adsorbate's atoms vibrate harmonically on a rigid slab, with imaginary modes and those under 50 cm⁻¹ raised to that, which understates the entropy of what is loosely bound. They leave out the layer's own vibrations and the entropy of its arrangements. The products apart have no energy here, so no rise to them is counted.", "°C": [200, 300, 400], "forward": {"rev-vdW-DF2_zero_point_change_to_the_top_eV": -0.02, "rev-vdW-DF2_prefactor_over_the_top_at_300_°C_per_s": "1.8e+11", "log10_rate_constant_per_s": {"rev-vdW-DF2": [-6.2, -3.2, -1.0], "r²SCAN+rVV10": [-9.2, -5.6, -3.1], "optB88-vdW": [-5.7, -2.7, -0.6], "RPBE": [-20.9, -15.3, -11.3], "range": [15.2, 12.6, 10.7], "range_without_RPBE": [3.5, 2.9, 2.5]}}, "from_the_gas": {"about": "Of an ideal gas that is trapped at every collision, and then either leaves or takes this step, on 15 sites a nm². It assumes a free way to where the path begins, which may be a ready hole in the layer, so the real chance may be orders of magnitude lower.", "collisions_per_site_and_s_at_10_Pa": [4900.0, 4500.0, 4100.0], "log10_chance_per_collision_if_the_way_in_is_free": {"rev-vdW-DF2": [-18.7, -16.3, -14.6], "r²SCAN+rVV10": [-21.3, -18.5, -16.5], "optB88-vdW": [-15.9, -14.1, -12.7], "RPBE": [-42.5, -36.0, -31.4], "range": [26.6, 21.9, 18.7], "range_without_RPBE": [5.4, 4.4, 3.8]}}}, "in_rev-vdW-DF2": {"apart": {"Si2Cl6*": "it lies clear of the slab"}, "along_the_path": {"before": {"eV_against_the_top_on_the_structures_mesh": -0.7, "parting_Si2–Cl4_Å": 2.97, "bonded": "Si to 1 Si; Cl to 1 Nb"}, "top": {"eV_against_the_top_on_the_structures_mesh": 0.0, "parting_Si2–Cl4_Å": 2.93, "bonded": "Si to 1 Si; Cl to 1 Nb"}}, "at_the_top": {"bonds_to_the_slab_Å": {"Si2–Si(s)": [2.57], "Cl4–Nb(s)": [2.49]}, "own_bonds_Å": {"Cl1–Si2": 2.1, "Si2–Cl3": 2.12, "Si2–Si5": 2.4, "Si5–Cl6": 2.06, "Si5–Cl7": 2.1, "Si5–Cl8": 2.07}, "bader_charge_e": -0.96, "bader_charges_e": {"Cl1": -0.73, "Si2": 1.41, "Cl3": -0.71, "Cl4": -0.62, "Si5": 1.88, "Cl6": -0.72, "Cl7": -0.75, "Cl8": -0.72}, "work_function_eV": {"the_layer_alone": 3.54, "with_it": 4.62}, "wavenumbers_cm-1": "18 36 41 65 78 82 85 98 108 120 141 150 177 188 195 198 232 268 324 444 478 490 533 545", "to_the_nearest_spectators_Å": ["Cl4–H(l) 2.47", "Si2–H(l) 2.58", "Cl1–H(l) 2.61"], "structure_Å": "Cl1 0.00 0.00 3.26; Si2 -0.80 1.74 2.40; Cl3 -0.15 3.29 3.71; Cl4 1.89 2.47 1.49; Si5 -3.00 1.78 3.36; Cl6 -3.43 3.28 4.70; Cl7 -4.31 2.16 1.76; Cl8 -3.64 0.02 4.25; Si(s) -0.77 1.43 -0.15; Nb(s) 1.78 2.55 -1.00; H(l) 0.39 4.42 1.27; H(l) -1.94 3.97 1.79; H(l) -0.30 -2.41 2.28"}}, "notes": ["The two faces' tops are bound in unlike ways, so their difference includes a change of path.", "In RPBE the reactant lies above the free molecule at this structure, so barriers and rates from that state mean little there."], "doubts": ["The barrier to getting through the layer from the gas has no estimate here, and may be what limits this step."], "notes_on_the_results": {"doubts": ["Si2Cl6*, with the layer, moves an atom of the slab by about 1.21 Å, so it doesn't simply lie on the face as that was cut.", "The top, with the layer, moves an atom of the slab by about 1.22 Å, so it doesn't simply lie on the face as that was cut."]}, "run_times": ["a search for a fragment's layers with the learned potential PET-MAD (167 atoms): 6,294 s on 16 vCPUs (AMD EPYC).", "anneals by molecular dynamics, and relaxations with a learned potential, and not DFT (127 atoms): 139 s on one shared H100.", "relaxations with a learned potential, and not DFT (127 atoms): 2 s on one shared H100.", "rev-vdW-DF2 relaxation of a slab in our DFT code, 5 runs (127 atoms): 158 to 524 s each on 16 vCPUs (AMD EPYC, Intel Xeon).", "rev-vdW-DF2 single point on a slab in our DFT code, with a search for lower electronic states, 4 runs (127 to 135 atoms): 97 to 341 s each on 16 vCPUs (AMD EPYC, Intel Xeon).", "a search for a fragment's poses with the learned potential PET-MAD (95 atoms): 624 s on 16 vCPUs (AMD EPYC).", "a search for a step's saddles with the learned potential PET-MAD, 2 runs (95 to 135 atoms): 2,530 to 3,196 s each on 16 vCPUs (AMD EPYC, Intel Xeon).", "a search for a fragment's poses among spectators with the learned potential PET-MAD (135 atoms): 2,060 s on 16 vCPUs (AMD EPYC).", "rev-vdW-DF2 search for a saddle and its ends in our DFT code, with the learned potential PET-MAD choosing the steps (135 atoms): 3,043 s on 16 vCPUs (Intel Xeon).", "r²SCAN+rVV10 single point on a slab in our DFT code, with a search for lower electronic states, 2 runs (127 to 135 atoms): 193 to 210 s each on 16 vCPUs (AMD EPYC).", "optB88-vdW single point on a slab in our DFT code, with a search for lower electronic states, 2 runs (127 to 135 atoms): 107 to 156 s each on 16 vCPUs (Intel Xeon).", "RPBE single point on a slab in our DFT code, with a search for lower electronic states, 2 runs (127 to 135 atoms): 46 to 51 s each on 16 vCPUs (AMD EPYC).", "rev-vdW-DF2 force constants of an adsorbate by finite differences in our DFT code, 2 runs (135 atoms): 680 to 898 s each on 16 vCPUs (Intel Xeon)."]}